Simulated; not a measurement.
{"formula": "Na3Mg(CO3)2Cl", "space_group": "Fd-3", "property": "relaxed structure and formation energy", "method": {"name": "r²SCAN", "program": "dft", "known_error": "On oxides and halides in our tests, it missed measured formation enthalpies by 0.07 eV per atom and volumes by 1% on average. Its competing phases and elements may have used any of our builds. Put on one zero, their energies agreed within 0.13 meV per atom in nine of ten, but about one magnetic run in fifty ended in another state."}, "notes": ["A learned potential took the relaxation's first steps, and DFT finished it. No distortion of lower symmetry was looked for, except any that an order of spins or orbitals brings, so the crystal may be unstable against one.", "The hull is built from a list of measured and predicted phases of these elements, in the same method. Most of those were relaxed by a learned potential and then loosely by DFT, which in a few left the potential's cell as it was.", "The gap in r²SCAN is typically 20 to 30% too narrow, by our tests."], "structure": {"origin_choice": 2, "cell": {"a": 14}, "sites": [["Na", "48f", 0.3981, 0.125, 0.125], ["Mg", "16c", 0, 0, 0], ["C", "32e", 0.2169, 0.2169, 0.2169], ["O", "96g", 0.014, 0.1046, 0.2711], ["Cl", "16d", 0.5, 0.5, 0.5]], "relaxed_in": "r²SCAN", "before_relaxation": {"source": "a measured one from the Crystallography Open Database", "space_group": "Fd-3", "origin_choice": 2, "cell": {"a": 14.069}, "sites": [["Na", "48f", 0.3977, 0.125, 0.125], ["Mg", "16c", 0, 0, 0], ["C", "32e", 0.2169, 0.2169, 0.2169], ["O", "96g", 0.0127, 0.1046, 0.2699], ["Cl", "16d", 0.5, 0.5, 0.5]]}}, "values": {"formation_energy_eV_per_atom": -2.054, "energy_above_hull_meV_per_atom": 0, "cohesive_energy_eV_per_atom": 5.02, "band_gap_eV": 4.89, "gap_is_direct": true, "least_direct_gap_eV": 4.89, "density_g_per_cm3": 2.41, "volume_Å3_per_atom": 13.19, "magnetic_order": "none", "dimensions_of_bonding": 3, "is_polar": false, "nearest_neighbours_Å": {"C–O": 1.28, "Mg–O": 2.07, "Na–O": 2.38, "Na–Cl": 2.86}, "neighbours": {"Na": "4 O (2 at 2.38 and 2 at 2.43 Å) and 2 Cl at 2.86 Å [2 more O at 3.07 Å]", "Mg": "6 O at 2.07 Å [MgO₆ octahedron, angles 87 to 93°]", "C": "3 O at 1.28 Å", "O": "1 C at 1.28 Å, 1 Mg at 2.07 Å and 2 Na at 2.38 and 2.43 Å", "Cl": "6 Na at 2.86 Å"}, "shortest_distances_of_other_pairs_Å": {"Na–C": 3.12, "Na–Mg": 3.23, "Na–Na": 3.53}, "lowest_mixture_of_other_formulas": [{"formula": "Na2Mg(CO3)2", "space_group": "R-3", "share_of_atoms": 0.846, "formation_energy_eV_per_atom": -2.038, "structure_is_from": "the Materials Project"}, {"formula": "NaCl", "space_group": "Fm-3m", "share_of_atoms": 0.154, "formation_energy_eV_per_atom": -2.098, "structure_is_from": "the Materials Project"}], "energy_above_that_mixture_meV_per_atom": -7}, "measured": ["Measured at an unlisted temperature: a = 14.069 Å (Tschermaks Mineralogische und Petrographische Mitteilungen 22, 158, 1975; COD 9009581). The relaxed volume is 1.5% smaller. In the measured cell, the relaxed fractional coordinates put every atom within 0.03 Å of its measured place.", "The measured refractive index is 1.514, for visible light (quoted by Fleischer et al., U.S. Geological Survey Bulletin 1627, 1984).", "Measured: density 2.38 g/cm³ (northupite, measured specific gravity).", "Measured: density 2.38 g/cm³ (northupite, single crystal, natural crystals, suspension).", "Measured: volume 13.39 Å³/atom (diffraction)."], "notes_on_the_results": {"notes": ["Through its 4 O and 2 Cl, Na shares edges with 4 Na and 2 Mg, and corners with 6 Na (Na–Cl–Na 104 to 180°) and 4 C. Through its 6 O, Mg shares edges with 6 Na, and corners with 6 C. Through its 3 O, C shares corners with 6 Na and 3 Mg.", "The formation energy is relative to bcc Na, hcp Mg, graphite, O₂ molecules and Cl₂ molecules.", "Another structure of this formula, one from the Materials Project in space group Fd-3m, lies 12 meV per atom above the crystal.", "The relaxed crystal is itself among the listed phases, one from the Materials Project, and the Materials Project or the COD lists a sample in its space group.", "No moments survive from a start with parallel spins.", "The band gap is direct, at Γ."]}, "run_times": {"relaxation_and_ground_state": ["The learned potential PET-MAD, first guess at the structure, which DFT may not use (52 atoms): 12 s on 4 vCPUs (AMD EPYC).", "r²SCAN single point, 2 runs (52 atoms): 9 s (16 k-points, spin-polarised) and 11 s (4×4×4 k-mesh) on 16 vCPUs (AMD EPYC).", "r²SCAN relaxation (52 atoms, 16 k-points, 4 steps): 10 s on 16 vCPUs (AMD EPYC).", "r²SCAN single point with band energies (52 atoms, 16 k-points, bands at 20 k-points): 12 s on 16 vCPUs (AMD EPYC).", "r²SCAN single point with band energies (52 atoms, 16 k-points, bands at 2 k-points): 16 s on 4 vCPUs (AMD EPYC).", "Together these used 13 vCPU-minutes."]}}